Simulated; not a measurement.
{"formula": "BaMo2O3(PO4)(P2O7)", "space_group": "Cc", "property": "dielectric response", "method": {"name": "r²SCAN+U (U = 2.7 eV on Mo) finite displacements for the vibrations and the Born charges, by forces and Berry phases, and HSE06 perturbation theory for the electronic permittivity, at 0 K, in its magnetic order", "program": "dft", "known_error": "In our tests of this method on magnetic insulators in which HSE06 gave a value, most of them with a U, the electronic permittivity was typically 5% from the measured one (12 crystals, whose mean errors reached 10%), and the static one typically 7% (15, many measured at room temperature, whose mean errors reached 21%), but no tested crystal had a moment on a 4d or 5d metal."}, "notes": ["The indices and the reflectance, at normal incidence, hold well below the gap and above the vibrations, and the polarisability is by Clausius and Mossotti's relation. A single permittivity is a mean over directions, and the single index and the reflectance follow from the mean electronic permittivity. The principal indices are listed lowest first, and the birefringence is their spread.", "Tensors have x along a and y in the plane of a and b, and a Born tensor is that of the atom at its site's listed position, with a row for each direction of the field. An element's sites are numbered in the structure's order.", "The listed frequencies are harmonic, at Γ and transverse, with each degenerate set given once. Stability away from Γ wasn't calculated.", "The static permittivity is for a cell that keeps its shape, so it leaves out any part from a piezoelectric strain.", "The remaining notes are on the crystal's structure and ground state.", "The gap in r²SCAN+U may be too narrow, but a U on Mo or W can also open a gap in a crystal that is really a metal.", "r²SCAN+U can choose the wrong magnetic order, or give one to a crystal that really has none.", "A U can give moments to a compound with one d electron that really has none, as it does the metal SrVO₃, and VO₂, whose ions really pair."], "caution": "Some of these results are doubtful; see the notes after them.", "values": {"static_permittivity": 10.9, "electronic_permittivity": 3.61, "ionic_permittivity": 7.27, "refractive_index": 1.9, "principal_refractive_indices": [1.806, 1.87, 2.017], "birefringence": 0.212, "reflectance_below_the_gap": 0.096, "electronic_polarisability_Å3_per_formula_unit": 30.2, "static_permittivity_tensor": [[11.5, 0, 0.4], [0, 9.74, 0], [0.4, 0, 11.4]], "electronic_permittivity_tensor": [[3.85, 0, -0.36], [0, 3.5, 0], [-0.36, 0, 3.48]], "born_charges_e": [{"site": "Ba", "mean": 2.91, "tensor": [[3.03, -0.13, 0.08], [0.02, 2.87, -0.05], [0.12, 0.17, 2.84]]}, {"site": "Mo1", "mean": 5.86, "tensor": [[5.7, -1.13, -0.13], [0.03, 5.45, -0.74], [0.21, 0.65, 6.43]]}, {"site": "Mo2", "mean": 5.13, "tensor": [[4.85, -0.05, -0.07], [-0.51, 5.29, -0.13], [0.23, 0.08, 5.26]]}, {"site": "P1", "mean": 5.41, "tensor": [[6.05, -0.95, 0.09], [0.59, 5.06, -0.43], [-0.79, 0.28, 5.12]]}, {"site": "P2", "mean": 4.08, "tensor": [[3.23, 0.37, -0.05], [-0.87, 4.36, 0.82], [-0.23, -0.55, 4.66]]}, {"site": "P3", "mean": 4.29, "tensor": [[3.45, -0.47, 0.09], [0.09, 4.66, 0.27], [-0.57, 0.46, 4.76]]}, {"site": "O1", "mean": -2.32, "tensor": [[-2.02, 0.58, -2.11], [0.38, -1.8, 1.27], [-0.88, 0.51, -3.12]]}, {"site": "O2", "mean": -1.36, "tensor": [[-1.51, -0.89, 0.64], [-0.7, -1.32, 0.59], [0.6, 0.69, -1.23]]}, {"site": "O3", "mean": -2.53, "tensor": [[-3.13, -1.95, 1.26], [-1.42, -2.54, 0.91], [1.26, 1.26, -1.93]]}, {"site": "O4", "mean": -1.8, "tensor": [[-2.1, -0.44, -0.29], [-0.27, -1.4, -0.33], [-0.43, -0.26, -1.91]]}, {"site": "O5", "mean": -2.0, "tensor": [[-1.11, -0.54, 0.24], [-0.66, -3.33, 0.67], [0.48, 1.11, -1.56]]}, {"site": "O6", "mean": -2.13, "tensor": [[-1.72, -1.11, 0.49], [-1.33, -2.98, 1.01], [0.68, 1.02, -1.67]]}, {"site": "O7", "mean": -1.34, "tensor": [[-1.43, 0.91, 0.37], [0.79, -1.57, -0.39], [0.32, -0.47, -1.02]]}, {"site": "O8", "mean": -1.96, "tensor": [[-1.14, -0.21, -0.42], [-0.22, -1.0, -0.63], [-0.91, -0.26, -3.74]]}, {"site": "O9", "mean": -2.08, "tensor": [[-1.25, 0, -0.34], [-0.36, -1.11, -0.71], [-1.12, -0.6, -3.88]]}, {"site": "O10", "mean": -2.0, "tensor": [[-1.73, 0.61, 0.4], [1.23, -2.78, -0.85], [0.55, -0.54, -1.5]]}, {"site": "O11", "mean": -1.45, "tensor": [[-1.2, -0.81, 0.3], [-0.39, -2.11, 0.36], [0.32, 0.61, -1.04]]}, {"site": "O12", "mean": -1.8, "tensor": [[-2.23, -0.1, -0.37], [-0.16, -1.36, -0.13], [-0.32, -0.31, -1.8]]}, {"site": "O13", "mean": -2.22, "tensor": [[-2.06, 0.35, -1.64], [0.58, -1.82, 0.79], [-1.0, 0.52, -2.78]]}, {"site": "O14", "mean": -2.7, "tensor": [[-3.67, 2.37, 1.47], [1.65, -2.56, -0.96], [1.49, -1.21, -1.87]]}], "infrared_active_frequencies_cm-1": [59, 60, 66, 69, 77, 84, 87, 93, 101, 104, 114, 118, 120, 121, 129, 133, 134, 144, 148, 157, 161, 162, 169, 169, 170, 182, 192, 195, 202, 205, 217, 221, 225, 230, 233, 240, 243, 247, 255, 261, 265, 270, 271, 282, 284, 296, 297, 300, 312, 323, 324, 330, 336, 342, 344, 356, 357, 364, 370, 380, 387, 393, 395, 402, 403, 424, 424, 433, 438, 464, 474, 495, 501, 509, 519, 526, 539, 541, 549, 582, 586, 590, 599, 623, 627, 633, 647, 719, 721, 746, 748, 936, 937, 949, 949, 959, 963, 968, 977, 995, 1009, 1019, 1023, 1040, 1053, 1060, 1072, 1074, 1080, 1091, 1113, 1115, 1153, 1173, 1176, 1200, 1204], "permittivity_that_each_adds": [0.47, 0.02, 0.35, 0.01, 0.17, 0.26, 0.05, 0.09, 0.0, 0.06, 0.21, 0.24, 0.03, 0.49, 0.0, 0.01, 0.0, 0.03, 0.0, 0.01, 0.02, 0.04, 0.01, 0.04, 0.09, 0.0, 0.0, 0.05, 0.07, 0.03, 0.02, 0.39, 0.0, 0.01, 0.03, 0.05, 0.1, 0.3, 0.09, 0.36, 0.01, 0.24, 0.04, 0.09, 0.04, 0.02, 0.01, 0.19, 0.0, 0.04, 0.06, 0.14, 0.13, 0.23, 0.01, 0.01, 0.01, 0.14, 0.01, 0.02, 0.05, 0.04, 0.03, 0.04, 0.02, 0.05, 0.02, 0.01, 0.0, 0.02, 0.01, 0.01, 0.0, 0.09, 0.0, 0.02, 0.02, 0.0, 0.01, 0.0, 0.0, 0.0, 0.0, 0.0, 0.02, 0.01, 0.01, 0.0, 0.01, 0.08, 0.02, 0.09, 0.09, 0.13, 0.0, 0.01, 0.0, 0.07, 0.01, 0.01, 0.0, 0.21, 0.01, 0.02, 0.06, 0.0, 0.04, 0.02, 0.0, 0.07, 0.01, 0.09, 0.0, 0.04, 0.02, 0.01, 0.0], "other_optical_frequencies_cm-1": [], "highest_polar_longitudinal_frequency_cm-1": 1227}, "structure": {"cell": {"a": 13.123, "b": 9.698, "c": 8.673, "beta": 99.54}, "sites": [["Ba", "4a", -0.0013, 0.0434, -0.0025], ["Mo", "4a", 0.1529, 0.3326, 0.3436], ["Mo", "4a", 0.348, 0.1506, 0.1687], ["P", "4a", 0.0087, 0.4313, 0.0031], ["P", "4a", 0.2207, 0.1146, 0.8079], ["P", "4a", 0.2842, 0.3926, 0.6966], ["O", "4a", 0.0552, 0.3327, 0.1376], ["O", "4a", 0.0812, 0.2284, 0.439], ["O", "4a", 0.0913, 0.4945, 0.9192], ["O", "4a", 0.1135, 0.0629, 0.7481], ["O", "4a", 0.2225, 0.2758, 0.7703], ["O", "4a", 0.2284, 0.4773, 0.2275], ["O", "4a", 0.2327, 0.2062, 0.2717], ["O", "4a", 0.2352, 0.1093, 0.9882], ["O", "4a", 0.2699, 0.3644, 0.5184], ["O", "4a", 0.3095, 0.0498, 0.7436], ["O", "4a", 0.3829, 0.3087, 0.1152], ["O", "4a", 0.3976, 0.394, 0.7585], ["O", "4a", 0.4402, 0.1632, 0.3872], ["O", "4a", 0.4511, 0.046, 0.0705]], "relaxed_in": "r²SCAN+U (U = 2.7 eV on Mo)", "starting_structure": "a calculated one from the Materials Project"}, "ground_state": {"method": "r²SCAN+U", "program": "dft", "energy_above_hull_meV_per_atom": 0, "magnetic_order": "ferromagnetic", "kind_of_order_is_decided_in_this_method": false}, "notes_on_the_results": {"notes": ["Perturbation theory here doesn't take r²SCAN with spin, so the electronic permittivity is HSE06's, on the same structure. The field's k-mesh was a little too coarse. So HSE06's response is corrected by half of the change that PBEsol+U shows from that mesh to a converged one, since HSE06's electronic permittivity changed by about that share in our tests. Uncorrected, the mean electronic permittivity is 3.58.", "Of the 7.27 that the ions add to the mean permittivity, 0.49 comes from the vibration at 121 cm⁻¹ (kinetic energy 61% O, 14% Ba, 14% P and 11% Mo). The lowest vibration that adds 0.1 or more is at 59 cm⁻¹ (47% O, 36% Ba and 12% Mo), and adds 0.47. The polar vibrations' mean frequency, weighted by what each adds and taken over inverse squares, is 129 cm⁻¹.", "The lowest optical vibration's kinetic energy is 47% O, 36% Ba and 12% Mo, and the highest one's 65% O and 34% P.", "For comparison, the crystal was relaxed again and calculated wholly in PBEsol, with a U of 4.38 eV on Mo. Its volume there is 0.2% smaller. That gives a mean electronic permittivity of 4.01 and a static one of 12.1, with the lowest vibration at 54 cm⁻¹. That relaxation, and any run in PBEsol with phonons or Berry phases, count in this record's times, but not in its values.", "The remaining notes are on the crystal's structure and ground state.", "The magnetic order is undecided, since the lowest states are too close to rank with confidence.", "The gap depends on the order: in r²SCAN+U and on the same k-points, another state, with opposed spins and no net moment, has a gap that is 0.20 eV wider."]}, "run_times": {"this_property": ["r²SCAN+U finite-difference Γ-point phonons with their ground state (40 atoms, 30 k-points, spin-polarised): 82 min on 16 vCPUs (AMD EPYC).", "r²SCAN+U single point with Berry-phase polarisation, 50 runs (40 atoms, 4×4×4 k-mesh, spin-polarised): 19 to 28 s each on one H100 GPU, summing to 20 min.", "r²SCAN+U single point with Berry-phase polarisation, 71 runs (40 atoms, 4×4×4 k-mesh, spin-polarised): 3.0 to 7.2 min each on 16 vCPUs, summing to 5.5 h.", "HSE06 single point (40 atoms, 8 k-points, spin-polarised): 5.9 min on 16 vCPUs (AMD EPYC).", "HSE06 DFPT permittivity and Born charges with their ground state (40 atoms, 8 k-points, spin-polarised): 46 min on 32 vCPUs (AMD EPYC).", "PBEsol+U single point, 4 runs (40 atoms, spin-polarised): from 47 s (18 k-points) to 4.6 min (84 k-points) on 4 vCPUs, summing to 8.3 min.", "PBEsol+U search for the lowest filling of the orbitals (40 atoms, 9 k-points, spin-polarised, light settings): 1.9 min on 4 vCPUs (AMD EPYC 9R45).", "PBEsol+U single point with band energies, 2 runs (40 atoms, 84 k-points, bands at 74 k-points, spin-polarised): 2.2 min each on 16 vCPUs (AMD EPYC).", "PBEsol+U single point with band energies, 3 runs (40 atoms, 84 k-points, spin-polarised): from 3.3 min to 7.0 min (both of those: bands at 32 k-points) on 4 vCPUs, summing to 16 min.", "PBEsol+U DFPT permittivity and Born charges with their ground state (40 atoms, 8 k-points, spin-polarised): 24 min on 4 vCPUs (Intel Xeon 6975P-C).", "PBEsol+U DFPT permittivity and Born charges with their ground state (40 atoms, 30 k-points, 48-point k-mesh for the field's response in a reduced basis, spin-polarised): 6.3 min on one H100 GPU.", "PBEsol+U relaxation (40 atoms, 18 k-points, spin-polarised, 9 steps): 2.1 min on 4 vCPUs (Intel Xeon 6975P-C).", "PBEsol+U DFPT Γ-point phonons, permittivity and Born charges with their ground state (40 atoms, 30 k-points, 48-point k-mesh for the field's response in a reduced basis, spin-polarised): 9.2 min on one H100 GPU.", "Together these used 141 vCPU-hours and 36 min of an H100."]}}